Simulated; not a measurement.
{"formula": "Rb2Zn3O4", "space_group": "C2/c", "property": "refractive index and optical absorption", "method": {"name": "r²SCAN by independent particles, moved to HSE06's gap, without excitons, local fields, phonons or spin–orbit coupling", "program": "dft", "known_error": "In our tests on 54 crystals with direct gaps over 1.2 eV, it missed the refractive index measured below the gap by 3% on average, while Abbe numbers were about a quarter too high, and absorption near the edge was often only half the measured."}, "notes": ["The onsets share the error of HSE06's gap. In our tests on 31 oxides and halides of Zn, Cd, Ga, In, Ge, Sn or Sb, HSE06's gap was nearly always narrower than the measured one, by 0.55 eV on average.", "The remaining notes are on the crystal's structure and ground state.", "The gap of an oxide of Zn, Cd, In or tetravalent Sn in r²SCAN is often half the real one."], "values": {"refractive_index_at_long_wavelengths": 1.83, "electronic_permittivity": 3.35, "refractive_index_at_589_nm": 1.88, "refractive_index_at_589_nm_by_polarisation": {"at 34° from a": 1.88, "along b": 1.88, "at 45° from c": 1.89}, "birefringence_at_long_wavelengths": 0.017, "birefringence_at_589_nm": 0.019, "abbe_number": 19, "onset_of_direct_absorption_at_1_per_μm_eV": 3.18, "onset_above_band_gap_eV": 0.04, "onset_of_direct_absorption_at_10_per_μm_eV": 4.34, "direct_absorption_at_589_nm_per_μm": 0, "efficiency_of_an_ideal_solar_cell_0.5_μm_thick_by_direct_absorption_percent": 2.9}, "structure": {"cell": {"a": 15.214, "b": 6.491, "c": 5.735, "beta": 101.25}, "sites": [["Rb", "8f", 0.1156, 0.1334, 0.5005], ["Zn", "4e", 0, 0.5162, 0.25], ["Zn", "8f", 0.1948, 0.3855, 0.0888], ["O", "8f", 0.0644, 0.3427, 0.0406], ["O", "8f", 0.2409, 0.3799, 0.7894]], "relaxed_in": "r²SCAN", "starting_structure": "a calculated one from the Materials Project"}, "ground_state": {"method": "r²SCAN", "program": "dft", "energy_above_hull_meV_per_atom": 0, "magnetic_order": "none"}, "notes_on_the_results": {"notes": ["Every transition is moved up by 1.11 eV, which makes the least direct gap 3.14 eV, as in HSE06. That is also its band gap.", "The transition across r²SCAN's least direct gap, at Γ, is allowed: its Kane energy 2|p|²/m is 1.41 eV, as a mean over polarisations. Another strong transition lies only 0.07 eV higher, and isn't counted.", "The polarisations' onsets lie close together: their spread, from where one reaches 1 per μm to where all do, is 0.07 eV.", "Sunlight (AM1.5G) offers 1.2 mA/cm² above the band gap of 3.14 eV, of which a film 500 nm thick on a mirror, with no reflection at its front, absorbs 1.1. With only the radiative loss of a perfect absorber with that gap, a film's efficiency would be 2.9%."]}, "run_times": {"this_property": ["HSE06 single point with band energies (18 atoms, 48 k-points, bands at 3 k-points): 30 s on 16 vCPUs (AMD EPYC).", "r²SCAN single point with independent-particle optics, 2 runs (18 atoms, 60 k-points): 21 s (1 k-point for the optics, 27 empty bands) and 8.7 min (58 empty bands) on 4 vCPUs (AMD EPYC).", "Together these used 44 vCPU-minutes."]}}